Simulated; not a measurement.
{"formula": "Ni(NH3)2Cl2", "space_group": "C2/m", "property": "refractive index and optical absorption", "method": {"name": "r²SCAN+U+rVV10 by independent particles, moved to HSE06's gap, without excitons, local fields, phonons or spin–orbit coupling", "program": "dft", "known_error": "We have no test on magnets, and in our tests on 54 other crystals with direct gaps over 1.2 eV, it missed the refractive index measured below the gap by 3% on average."}, "notes": ["In a magnet one shift for all transitions is crude, and those within an ion's own shell, which colour many such crystals, are missing. Local fields would lower the index and the absorption most for light polarised perpendicular to its chains.", "The onsets share the error of HSE06's gap. In our tests on 44 magnetic insulators of 3d metals, HSE06 missed the measured gap, mostly an edge of absorption, by 0.7 eV on average, and was usually too wide.", "The remaining notes are on the crystal's structure and ground state.", "In our tests on oxides of divalent Mn or Ni, the gap in r²SCAN with a U was mostly too narrow, by up to 1.8 eV.", "r²SCAN+U+rVV10 can choose the wrong magnetic order, or give one to a crystal that really has none."], "caution": "The crystal's structure or ground state is in some doubt; see the notes after the results.", "structure": {"cell": {"a": 7.917, "b": 7.888, "c": 3.64, "beta": 91.12}, "sites": [["Ni", "2a", 0, 0, 0], ["N", "4i", 0.2575, 0, 0.0069], ["H", "4i", 0.3064, 0, 0.7512], ["H", "8j", 0.1927, 0.3963, 0.863], ["Cl", "4h", 0, 0.2145, 0.5]], "relaxed_in": "r²SCAN+U+rVV10 (U = 2.4 eV on Ni)", "starting_structure": "a calculated one from the Alexandria database"}, "values": {"refractive_index_at_long_wavelengths": 1.73, "electronic_permittivity": 2.99, "refractive_index_at_589_nm": 1.75, "refractive_index_at_589_nm_by_polarisation": {"at 8° from a": 1.7, "along b": 1.77, "nearly perpendicular to the ab plane": 1.79}, "birefringence_at_long_wavelengths": 0.083, "birefringence_at_589_nm": 0.091, "abbe_number": 41, "onset_of_direct_absorption_at_1_per_μm_eV": 4.4, "onset_above_band_gap_eV": 0.02, "onset_of_direct_absorption_at_10_per_μm_eV": 5.08, "direct_absorption_at_589_nm_per_μm": 0, "efficiency_of_an_ideal_solar_cell_0.5_μm_thick_by_direct_absorption_percent": 0.0}, "ground_state": {"method": "r²SCAN+U+rVV10", "program": "dft", "energy_above_hull_meV_per_atom": 0, "magnetic_order": "antiferromagnetic"}, "notes_on_the_results": {"notes": ["Every transition is moved up by 1.10 eV, which makes the least direct gap 4.38 eV, as in HSE06. That is also its band gap.", "The transition across r²SCAN+U+rVV10's least direct gap is weak: its Kane energy 2|p|²/m is 0.07 eV, as a mean over polarisations. No transition at that point up to 3.0 eV higher has a mean Kane energy of 1 eV.", "Some polarisation reaches 1 per μm at 4.38 eV, and at 4.47 eV all of them do, a spread of 0.09 eV. The first polarisation lies nearly perpendicular to the bc plane and the last at 11° from c, 84° apart.", "Up to 11 eV, the mean ε₂, smoothed by 0.1 eV, has 5 peaks, of which the lowest in energy and the most prominent are 0.44 at 5.1 eV, 1.7 at 5.9 eV, 1.7 at 7.5 eV and 1.6 at 8.1 eV.", "The remaining notes are on the crystal's structure and ground state.", "The lowest calculated mixture of competing phases rests on the fitted energy of Ni, with which that metal's compounds are usually off by 0.1 eV for each of its atoms, and seldom by over 0.3. Alloys and other metal-rich compounds of Ni are left out in r²SCAN+U+rVV10, and one of them might lower the mixture."]}, "run_times": {"this_property": ["HSE06 single point with band energies (22 atoms, 45 k-points, bands at 11 k-points, spin-polarised): 18 s on 16 vCPUs (AMD EPYC).", "r²SCAN+U+rVV10 single point with independent-particle optics (22 atoms, 160 k-points, 80-point k-mesh for the optics, 113 bands, k·p interpolation between the k-points, spin-polarised): 69 s on 16 vCPUs (Intel Xeon).", "r²SCAN+U+rVV10 single point with independent-particle optics (22 atoms, 160 k-points, 1 k-point for the optics, 42 empty bands, spin-polarised): 16 s on 16 vCPUs (AMD EPYC).", "Together these used 27 vCPU-minutes."]}}